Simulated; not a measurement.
{"formula": "Ca3Y3AgTe8", "space_group": "R-3m", "property": "effective masses", "method": {"name": "r²SCAN+rVV10 without spin–orbit coupling or phonons, as the bare bands' conductivity masses, averaged over each edge's carriers at 300 K", "program": "The DFT code and BoltzTraP2 26.3.1", "known_error": "Our tests don't cover masses that fail their checks, or that are from a gap under 0.1 eV."}, "notes": ["The remaining notes are on the crystal's structure and ground state.", "r²SCAN+rVV10 puts Cu's and Ag's filled d levels too high, so such a compound's gap is typically 0.6 to 1.1 eV too narrow, and can close."], "caution": "Some of these results are doubtful; see the notes after them.", "values": {"electron_mass_mₑ": null, "hole_mass_mₑ": null}, "structure": {"cell": {"a": 8.76, "c": 21.664}, "sites": [["Ag", "3a", 0, 0, 0], ["Ca", "9d", 0.5, 0, 0.5], ["Y", "9e", 0.5, 0, 0], ["Te", "6c", 0, 0, 0.2517], ["Te", "18h", 0.164, 0.836, 0.5858]], "relaxed_in": "r²SCAN+rVV10", "starting_structure": "a calculated one from the Alexandria database"}, "ground_state": {"method": "r²SCAN+rVV10", "program": "dft", "energy_above_hull_meV_per_atom": 98, "magnetic_order": "none"}, "notes_on_the_results": {"notes": ["Carrier masses, by BoltzTraP2 on the DFT code's bands in r²SCAN+rVV10 without spin–orbit coupling, whose gap is 0.07 eV. They are averaged over the carriers in all of a band edge's valleys at 300 K, with one relaxation time. Below, k is in the reciprocal axes of the conventional cell. The figures in these notes are only a guide, and aren't given as values.", "Electrons, whose edge lies at Γ: 0.43 mₑ in the ab plane and 0.48 along c, with a harmonic mean of 0.45. Their density-of-states mass, with all bands and valleys, is 0.82 mₑ. At the edge's own wavevector, the next band lies 0.04 eV higher. Among the states within 0.1 eV of the edge, that vertical distance falls to about 0.01 eV.", "Holes, whose edge lies at the zone-boundary point k = (0, 0.5, 1): 0.57 mₑ in the ab plane and 0.78 along c, with a harmonic mean of 0.63. Their density-of-states mass, with all bands and valleys, is 1.43 mₑ. At the edge's own wavevector, the next band lies 1.35 eV lower. Among the states within 0.1 eV of the edge, that vertical distance falls to about 0.88 eV.", "With a gap under 0.1 eV the masses are unsure, since a slight error in the levels could close it, or change a light mass greatly."]}, "run_times": {"this_property": ["r²SCAN+rVV10 single point with band energies, 6 runs (15 atoms, 98 k-points): from 9 s (bands at 19 k-points) to 66 s (bands at 320 k-points) on 16 vCPUs, summing to 4.0 min.", "BoltzTraP2, band interpolation and Boltzmann transport (15 atoms, 5 bands, 628 irreducible k-points): 10 s on 4 vCPUs (AMD EPYC).", "Together these used 64 vCPU-minutes."]}}